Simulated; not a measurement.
{"formula": "Ba3TiMoO8", "space_group": "R3m", "property": "Raman spectrum", "method": {"name": "harmonic modes at Γ, from force constants, Born charges and Raman tensors by perturbation theory in r²SCAN, with Placzek's formula for a powder's areas at 532 nm and 300 K, off resonance", "program": "The DFT code, with our own scripts for the modes, their symmetries and their areas", "known_error": "In our tests on 40 insulators, half of 110 measured Raman lines were met within 1.4%, and nine in ten within 7%; none of those crystals had an imaginary mode at Γ."}, "notes": ["Strongest means of largest area. Widths aren't calculated, and a narrow line may stand taller.", "Only a few kinds of bond are examined in naming a mode's motion, so it may also stretch others.", "Stability away from Γ wasn't calculated.", "The remaining notes are on the crystal's structure and ground state.", "In a wide-gap oxide of Ti, V, Nb, Ta, Mo or W, the gap in r²SCAN is typically 0 to 15% below the measured edge of absorption, by our tests."], "caution": "Some of these results are doubtful; see the notes after them.", "values": {"lines_allowed_by_symmetry": 22, "strongest_line_cm-1": null, "strongest_line_percent_of_area": null, "strongest_line_efficiency_1e-9_per_cm_per_sr": null, "total_efficiency_1e-9_per_cm_per_sr": null, "lines": [{"frequency_cm-1": 12, "symmetry": "E", "area_percent_of_strongest": null, "kinetic_energy_and_motion": "Ba 61%, O 37%"}, {"frequency_cm-1": 66, "symmetry": "E", "area_percent_of_strongest": null, "kinetic_energy_and_motion": "Ba 66%, O 26%"}, {"frequency_cm-1": 99, "symmetry": "A1", "area_percent_of_strongest": null, "kinetic_energy_and_motion": "Ba 77%"}, {"frequency_cm-1": 103, "symmetry": "E", "area_percent_of_strongest": null, "kinetic_energy_and_motion": "Mo 38%, O 36%, Ba 20%"}, {"frequency_cm-1": 110, "symmetry": "E", "area_percent_of_strongest": null, "kinetic_energy_and_motion": "Ba 63%, O 28%"}, {"frequency_cm-1": 137, "symmetry": "A1", "area_percent_of_strongest": null, "kinetic_energy_and_motion": "Ba 93%"}, {"frequency_cm-1": 145, "symmetry": "E", "area_percent_of_strongest": null, "kinetic_energy_and_motion": "O 94%"}, {"frequency_cm-1": 158, "symmetry": "A1", "area_percent_of_strongest": null, "kinetic_energy_and_motion": "Ba 53%, Mo 31%, O 15%"}, {"frequency_cm-1": 164, "symmetry": "E", "area_percent_of_strongest": null, "kinetic_energy_and_motion": "O 71%, Ba 23%"}, {"frequency_cm-1": 182, "symmetry": "A1", "area_percent_of_strongest": null, "kinetic_energy_and_motion": "Ti 42%, O 38%, Ba 16%"}, {"frequency_cm-1": 291, "symmetry": "E", "area_percent_of_strongest": null, "kinetic_energy_and_motion": "O 97%"}, {"frequency_cm-1": 312, "symmetry": "E", "area_percent_of_strongest": null, "kinetic_energy_and_motion": "O 73%, Ti 17%"}, {"frequency_cm-1": 330, "symmetry": "E", "area_percent_of_strongest": null, "kinetic_energy_and_motion": "O 97%"}, {"frequency_cm-1": 330, "symmetry": "A1", "area_percent_of_strongest": null, "kinetic_energy_and_motion": "O 82%"}, {"frequency_cm-1": 344, "symmetry": "E", "area_percent_of_strongest": null, "kinetic_energy_and_motion": "O 79%"}, {"frequency_cm-1": 406, "symmetry": "A1", "area_percent_of_strongest": null, "kinetic_energy_and_motion": "O 92%"}, {"frequency_cm-1": 680, "symmetry": "E", "area_percent_of_strongest": null, "kinetic_energy_and_motion": "O 64%, Ti 36%; stretches Ti–O"}, {"frequency_cm-1": 703, "symmetry": "A1", "area_percent_of_strongest": null, "kinetic_energy_and_motion": "O 64%, Ti 36%; stretches Ti–O"}, {"frequency_cm-1": 775, "symmetry": "A1", "area_percent_of_strongest": null, "kinetic_energy_and_motion": "O 100%; stretches Ti–O"}, {"frequency_cm-1": 822, "symmetry": "E", "area_percent_of_strongest": null, "kinetic_energy_and_motion": "O 79%, Mo 21%; stretches Mo–O"}, {"frequency_cm-1": 863, "symmetry": "A1", "area_percent_of_strongest": null, "kinetic_energy_and_motion": "O 82%, Mo 18%; stretches Mo–O"}, {"frequency_cm-1": 930, "symmetry": "A1", "area_percent_of_strongest": null, "kinetic_energy_and_motion": "O 99%; stretches Mo–O"}], "optical_modes_by_where_symmetry_allows_them": {"Raman and infrared": "10A1 + 12E", "neither Raman nor infrared": "2A2"}, "mean_electronic_permittivity": 3.65}, "structure": {"cell": {"a": 5.944, "c": 21.41}, "sites": [["Ba", "3a", 0, 0, 0], ["Ba", "3a", 0, 0, 0.1879], ["Ba", "3a", 0, 0, 0.4036], ["Ti", "3a", 0, 0, 0.7929], ["Mo", "3a", 0, 0, 0.6058], ["O", "3a", 0, 0, 0.5238], ["O", "3a", 0, 0, 0.8774], ["O", "9b", 0.1649, 0.8351, 0.7623], ["O", "9b", 0.1705, 0.8295, 0.2991]], "relaxed_in": "r²SCAN", "starting_structure": "a calculated one from the Alexandria database"}, "ground_state": {"method": "r²SCAN", "program": "dft", "energy_above_hull_meV_per_atom": 21, "magnetic_order": "none"}, "notes_on_the_results": {"notes": ["Its lines under 50 cm⁻¹ aren't counted among the strongest, in the shares or in the efficiencies. They lie close to the laser's own line, and their areas go nearly as the inverse square of an unsure frequency. As calculated, and in percent of the strongest line above 50 cm⁻¹, the area is 107 at 12 cm⁻¹.", "By the unsettled areas, the line of largest area above 50 cm⁻¹, at 291 cm⁻¹ and of symmetry E, has an efficiency of 237 × 10⁻⁹ per cm and steradian, and 37% of the area of all the transverse lines above 50 cm⁻¹. Together, they have 638 × 10⁻⁹ per cm and steradian.", "No strongest line or area counts as a value, since the structure is unstable as calculated.", "For the three strongest lines above 50 cm⁻¹ by the unsettled areas, the sites with at least 15% of the kinetic energy are: O3 (65%) and O4 (22%) in the E line at 291 cm⁻¹; O4 (52%) and O1 (47%) in the A1 line at 930 cm⁻¹; O4 (29%), O3 (27%), Ti (17%) and O1 (16%) in the E line at 312 cm⁻¹. An element's sites are numbered in the structure's order.", "An imaginary frequency means that in r²SCAN the crystal would distort along that vibration. Moving the atoms along the vibration at 90i cm⁻¹ would lower the space group to R3.", "The polar mode at 12 cm⁻¹ is so soft that a small error in the forces would move it far.", "Polar modes are given at their transverse frequencies, with only the Raman area that is scattered within about 15 cm⁻¹ of those. Their longitudinal and oblique waves scatter at other frequencies, up to 941 cm⁻¹, and are left out of the lines, the total and the shares.", "An imaginary mode, A2 at 90i cm⁻¹, isn't Raman-active, and so isn't among the lines."]}, "run_times": {"this_property": ["r²SCAN DFPT Γ-point phonons, permittivity and Born charges with their ground state (13 atoms, 50 k-points, further k-points of its own for the field's response): 22 s on 16 vCPUs (AMD EPYC).", "r²SCAN DFPT Raman tensors and χ⁽²⁾ with their ground state (13 atoms, 3×3×3 k-mesh, further k-points of its own for the field's response): 35 s on 16 vCPUs (AMD EPYC).", "Together these used 15 vCPU-minutes."]}}